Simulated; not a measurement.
{"formula": "ZnMn2Te4", "space_group": "Fd-3m", "property": "surface energy and work function", "of": {"face": "(1 1 1)", "termination": "half a plane of Mn, with Zn at 0.83 Å beneath it as cut"}, "method": {"name": "r²SCAN+rVV10 on a slab", "program": "dft", "known_error": "In our r²SCAN tests on four faces of Fe and Ni, work functions were 0.25 to 1.0 eV too low, and Fe's mean surface energy matched measurement; other magnets' are untested."}, "notes": ["The slab was started in the crystal's magnetic order, and no other was tried at the face.", "The surface stress is rough: in our test on one face of a metal, it went from 0.8 to 1.9 N/m with the mesh and the thickness.", "The moments are sizes, for each element's outermost atoms, however deep those lie. Each is within a sphere whose radius is about 0.4 of its atom's shortest bond, so a change in that bond at the face changes the value by that alone.", "The cut leaves half of one plane on each side, and a face that ends in a whole plane can have very different values.", "The cut breaks 5.3 Mn–Te (2.79 Å) and 3.5 Zn–Te (2.62 Å) bonds per nm², for the two new faces together.", "The slab is bare and stoichiometric. A learned potential (PET-OMat) chose its cut and starting positions, from which r²SCAN+rVV10 relaxed it. A reconstruction may have been missed, and no other thickness was tried.", "The values leave out spin–orbit coupling.", "The remaining notes are on the crystal's structure and ground state.", "r²SCAN+rVV10 can give a metal moments that are too large, or that the real one lacks, and can choose the wrong order."], "caution": "Some of these results are doubtful; see the notes after them.", "structure": {"origin_choice": 2, "cell": {"a": 11.463}, "sites": [["Zn", "8a", 0.125, 0.125, 0.125], ["Mn", "16d", 0.5, 0.5, 0.5], ["Te", "32e", 0.2571, 0.2571, 0.2571]], "relaxed_in": "r²SCAN+rVV10", "starting_structure": "a calculated one from the Materials Project", "slab": {"atoms": 56, "thickness_A": 13.2, "surface_cell": {"a": 8.11, "b": 14.04, "gamma": 90.0}}}, "values": {"surface_energy_J_per_m2": 0.57, "work_function_eV": 4.43, "tensile_surface_stress_averaged_over_directions_N_per_m": -0.3, "outer_atoms_move_out_from_slab_middle_A": {"Mn": -0.4}, "moment_within_spheres_of_topmost_atoms_μB": {"Mn": 4.33}, "their_moment_within_spheres_in_the_crystal_μB": {"Mn": 4.1}}, "ground_state": {"method": "r²SCAN+rVV10", "program": "dft", "energy_above_hull_meV_per_atom": 38, "magnetic_order": "ferromagnetic"}, "notes_on_the_results": {"notes": ["Relaxing moves Zn atoms by up to 1.3 Å, so the values are of a face that has rearranged, and may no longer end as it was cut.", "Another cut of this face gives 0.59 J/m², as the mean of its two sides.", "The remaining notes are on the crystal's structure and ground state.", "The Mn ions lie on a symmetry axis and, by a rough count from the net moment, may have their d level partly filled, and no run started from a Jahn–Teller distortion that alternates from ion to ion. So r²SCAN+rVV10 could have missed a gap that needs such a distortion, or an order of the orbitals or charges."]}, "run_times": {"this_property": ["The learned potential PET-OMat, first guess at the structure, which DFT may not use (14 atoms): 13 s on 4 vCPUs (Intel Xeon).", "The learned potential PET-OMat, screening and relaxations of candidate slabs, 3 runs (at most 96 atoms): from 90 s (1 face) to 3.9 min (8 faces) on 16 vCPUs (AMD EPYC), summing to 7.6 min.", "r²SCAN+rVV10 relaxation in a fixed cell, 6 runs (spin-polarised, cell with vacuum): from 52 s (28 atoms, 25 k-points, 4 steps) to 3.9 min (56 atoms, 15 k-points, 5 steps) on 16 vCPUs (AMD EPYC), summing to 16 min.", "r²SCAN+rVV10 single point, 11 runs (spin-polarised): from 57 s (28 atoms, 49 k-points, cell with vacuum) to 5.2 min (56 atoms, 28 k-points, cell with vacuum) on 16 vCPUs (AMD EPYC), summing to 27 min.", "Together these used 13 vCPU-hours.", "These runs were for 6 cuts of its faces together."]}}